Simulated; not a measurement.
{"reaction": "InMe2(NCO) → InMe2 + NCO", "what": "Loss of NCO from (isocyanato)dimethylindium as a radical, in the gas", "ligands": {"Me": "methyl", "NCO": "isocyanato"}, "about": "Each species is calculated as one uncharged molecule in vacuum, in its lowest form found, whatever its form in a real solid, liquid or vapour. Molecules are chosen to fill series, and some have never been made.", "series": ["Loss of NCO from MMe2(NCO) as a radical, in the gas", "Loss of X from InMe2X as a radical, in the gas", "Loss of NCO from In(NCO)Z2 as a radical, in the gas"], "method": {"program": "The DFT code, in Gaussian basis sets, with all electrons and scalar relativity (X2C).", "structures": "Shapes, conformers and spins were searched with the learned potential OrbMol-v2. The lowest few of each spin were then relaxed in PBE0-D3(BJ), which also gave the harmonic vibrations. That used x2c-TZVPPall on C and H, and the energies' basis on other atoms.", "energies": "Single points on those structures, each with a search for lower electronic states, in x2c-TZVPPall (quadruple zeta from K on) with added diffuse functions, and with no counterpoise correction. Open shells are unrestricted, and so is a singlet where that lowers it. Each species has the spin that is lowest in ωB97M-V, which is the main method. ωB97M(2) is a double hybrid.", "CCSD(T)": "On restricted Hartree–Fock orbitals, in x2c-TZVPPall, plus MP2's change on going to x2c-QZVPPall with added diffuse functions. Hf to Hg instead have cc-pwCVTZ-PP and cc-pwCVQZ-PP, with core potentials. The valence is correlated, with any shells just under it, and the rest is frozen. It isn't extrapolated to a complete basis.", "thermal_terms": "An ideal gas at 1 bar, of rigid rotors with PBE0-D3(BJ)'s unscaled harmonic vibrations. The entropy of modes under about 100 cm⁻¹ is damped by Grimme's formula. Only one conformer counts, so entropies and free energies of floppy molecules are rough. All the methods share these terms, and the spin–orbit shift.", "charges_and_bond_orders": "Intrinsic charges and spin populations come from the DFT code's own form of intrinsic atomic orbitals, and bond orders are Wiberg–Mayer indices in similar orbitals.", "spin_orbit_coupling": "Its shift is that of self-consistent two-component PBE0, in a triple-zeta basis with spin–orbit core potentials on heavy atoms. A light degenerate radical has its first-order lowering instead, and a free F, Cl or Br atom has its hydride's shift plus that lowering (an atom's from the DFT code's built-in PBE atom)."}, "check_against_measurements": "This reaction counts as unchecked, as the check had too few cases like it. On 36 measured main-group bond enthalpies (nearly all to H, halogens or alkyls, and none of them to Ga or In), ωB97M-V is off by a mean of 10 kJ/mol (3.1%), and passes the marks that were set beforehand.", "check_of_the_search": "Of 139 random reactions that were searched again, with 2.5 times the effort and other random starts, 0 of 263 species and 2 of 32 saddles came out over 4 kJ/mol lower. The largest fall in a barrier was 41 kJ/mol (13%). The reaction enthalpies moved by a mean of 0.1 kJ/mol (0.04%). That leaves out 1 whose repeat hadn't ended.", "products_less_reactants": {"enthalpy_at_298_K_kJ_per_mol": {"ωB97M-V": 405.5, "PBE0-D3(BJ)": 398.8, "r²SCAN-D4": 390.1, "ωB97M(2)": 412.1, "CCSD(T)": 407.3}, "agreement": "The 5 values agree on its sign. They span 22 kJ/mol, or 5% of ωB97M-V's.", "its_parts_kJ_per_mol": {"ωB97M-V electronic energy": 417.5, "spin–orbit shift": -0.9, "PBE0-D3(BJ) zero-point energy": -12.5, "heating to 298 K": 1.4}, "PBE0-D3(BJ)_entropy_at_298_K_J_per_mol_K": 159, "ωB97M-V_Gibbs_energy_at_1_bar_kJ_per_mol": {"298 K": 358, "500 K": 324, "700 K": 289}, "D3(BJ)_dispersion's_part_of_PBE0's_value_kJ_per_mol": 5.3}, "the_broken_bond_in_PBE0-D3(BJ)": {"ligand": "NCO", "distances_Å": {"In–N": 2.075}, "bond_order": 0.68, "relaxed_force_constant_N_per_m": 197, "ligand's_intrinsic_charge_e": -0.54, "ligand's_Bader_charge_e": -0.72, "electronic_energy_to_part_the_unrelaxed_fragments_kJ_per_mol": 428, "their_relaxation_afterwards_kJ_per_mol": {"the rest": -16, "the ligand": -2}}, "ceilings_on_the_rate": {"method": "A rough ceiling, as no path was searched: the equilibrium constant, times the rate at which the two products would rejoin if every collision of hard spheres 5 Å across did so, and at most kT/h. A barrier to rejoining, a change of spin or the need to line up makes the real rate lower, perhaps by powers of ten. It's the forward rate alone, in the high-pressure limit, so a small molecule at a reactor's pressure can be far slower, and a surface far faster. The rates aren't checked against measurements, and an error of 10 kJ/mol changes one 8-fold at 300 °C. The methods share their entropies, whose error can be tenfold too, and isn't in the spread.", "200 °C": {"log10_of_the_rate_per_s": {"ωB97M-V": -26.4, "PBE0-D3(BJ)": -25.7, "r²SCAN-D4": -24.7, "ωB97M(2)": -27.1, "CCSD(T)": -26.6}, "spread_across_methods_in_powers_of_ten": 2.4, "in_ωB97M-V": {"set_by": "the products' parting", "ΔH_kJ_per_mol": 405, "log10_of_the_prefactor_of_exp(−ΔH/RT)_per_s": 18.3}}, "300 °C": {"log10_of_the_rate_per_s": {"ωB97M-V": -18.6, "PBE0-D3(BJ)": -17.9, "r²SCAN-D4": -17.2, "ωB97M(2)": -19.2, "CCSD(T)": -18.7}, "spread_across_methods_in_powers_of_ten": 2.0, "in_ωB97M-V": {"set_by": "the products' parting", "ΔH_kJ_per_mol": 404, "log10_of_the_prefactor_of_exp(−ΔH/RT)_per_s": 18.3}}, "400 °C": {"log10_of_the_rate_per_s": {"ωB97M-V": -13.0, "PBE0-D3(BJ)": -12.5, "r²SCAN-D4": -11.9, "ωB97M(2)": -13.6, "CCSD(T)": -13.2}, "spread_across_methods_in_powers_of_ten": 1.7, "in_ωB97M-V": {"set_by": "the products' parting", "ΔH_kJ_per_mol": 403, "log10_of_the_prefactor_of_exp(−ΔH/RT)_per_s": 18.3}}}, "species": [{"species": "InMe2(NCO)", "name": "(isocyanato)dimethylindium", "formula": "C3H6InNO", "spin": "singlet", "starts_relaxed": {"by the learned potential": 24, "by DFT, until clearly higher": 1}, "in_PBE0-D3(BJ)": {"bonds_to_the_centre": [{"ligand": "Me", "count": 2, "distances_Å": {"In–C": 2.13}, "bond_order": 0.88, "relaxed_force_constant_N_per_m": 205, "ligand's_intrinsic_charge_e": -0.28}, {"ligand": "NCO", "count": 1, "distances_Å": {"In–N": 2.075}, "bond_order": 0.68, "relaxed_force_constant_N_per_m": 197, "ligand's_intrinsic_charge_e": -0.54}], "angles_degrees": {"C–In–C": [141], "C–In–N": [108, 110]}, "centre's_charge_e": {"intrinsic": 1.11, "Bader": 1.39}, "dipole_moment_D": 4.99, "highest_filled_level_eV": -7.52, "orbital_gap_eV": 6.16, "zero_point_energy_kJ_per_mol": 220.5, "entropy_at_298_K_J_per_mol_K": 412, "strongest_harmonic_infrared_bands_[cm⁻¹,km/mol]": [[392, 76], [546, 36], [733, 44], [756, 70], [2321, 1510]], "atoms_Å": "In 0.000 0.000 0.000; C 0.581 -0.497 -1.988; H 0.016 -1.337 -2.386; H 1.644 -0.742 -1.991; H 0.434 0.376 -2.624; C -1.300 -0.647 1.565; H -1.959 0.177 1.838; H -1.897 -1.508 1.271; H -0.699 -0.905 2.437; O 1.377 3.167 2.414; C 1.207 2.414 1.529; N 1.071 1.675 0.595"}}, {"species": "InMe2", "name": "dimethylindium", "formula": "C2H6In", "spin": "doublet", "⟨S²⟩_in_ωB97M-V": 0.754, "starts_relaxed": {"by the learned potential": 16, "by DFT, until clearly higher": 1}, "in_PBE0-D3(BJ)": {"bonds_to_the_centre": [{"ligand": "Me", "count": 2, "distances_Å": {"In–C": 2.196}, "bond_order": 0.87, "relaxed_force_constant_N_per_m": 154, "ligand's_intrinsic_charge_e": -0.31}], "angles_degrees": {"C–In–C": [118]}, "centre's_charge_e": {"intrinsic": 0.63, "Bader": 0.77}, "centre's_intrinsic_spin_population": 0.71, "dipole_moment_D": 0.25, "highest_filled_level_eV": -4.88, "orbital_gap_eV": 2.68, "zero_point_energy_kJ_per_mol": 181.3, "entropy_at_298_K_J_per_mol_K": 340, "strongest_harmonic_infrared_bands_[cm⁻¹,km/mol]": [[467, 48], [718, 47], [3043, 39], [3134, 24], [3164, 14]], "atoms_Å": "In 0.000 0.000 0.000; C 1.225 0.946 -1.559; H 1.843 1.720 -1.097; H 1.878 0.186 -1.992; H 0.613 1.384 -2.345; C 0.968 -0.555 1.892; H 0.259 -0.539 2.718; H 1.372 -1.564 1.794; H 1.788 0.138 2.093"}}, {"species": "NCO", "name": "the neutral radical of the isocyanato ligand", "formula": "CNO", "smiles": "[N]=C=O", "spin": "doublet", "⟨S²⟩_in_ωB97M-V": 0.764}], "run_times": ["search over shapes, conformers and spins, with the learned potential OrbMol-v2, 3 runs (3 to 12 atoms): 10 to 56 s each on 4 vCPUs (AMD EPYC).", "PBE0-D3(BJ) relaxations and vibrations, in the DFT code, 3 runs (3 to 12 atoms): 67 to 252 s each on 4 vCPUs (AMD EPYC, Intel Xeon).", "single points in four functionals, with PBE0's charges and bond orders, in the DFT code, 3 runs (3 to 12 atoms): 20 to 110 s each on 4 vCPUs (AMD EPYC).", "PBE0 single points without and with spin–orbit coupling, in the DFT code, 3 runs (3 to 12 atoms): 12 to 22 s each on 4 vCPUs (AMD EPYC).", "CCSD(T) in a triple-zeta basis, and MP2 in a quadruple-zeta one, in the DFT code (12 atoms): 53 s on 16 vCPUs (AMD EPYC).", "CCSD(T) in a triple-zeta basis, and MP2 in a quadruple-zeta one, in the DFT code (9 atoms): 49 s on 8 vCPUs (AMD EPYC).", "CCSD(T) in a triple-zeta basis, and MP2 in a quadruple-zeta one, in the DFT code (3 atoms): 20 s on 4 vCPUs (AMD EPYC).", "PBE0-D3(BJ) single points of the two unrelaxed fragments, in the DFT code (9 atoms): 12 s on 4 vCPUs (AMD EPYC)."]}